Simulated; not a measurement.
{"formula": "Mg14AlBi", "space_group": "Amm2", "property": "Bader charges", "method": {"name": "r²SCAN, with Bader's analysis of the density", "program": "our DFT code", "known_error": "In our tests on over 100 crystals, our DFT code's and VASP's mean charges of an element differed by 0.01 e in the median, and by about 0.3 e at most, in perchlorates, where our DFT code's match a calculation with all the electrons."}, "notes": ["A Bader charge is not an oxidation state: in a salt it's usually smaller, and in an alloy it also counts how the atoms share the space.", "Our own script averages the atoms' charges, and gives any maximum of the density on a bond between two like atoms of a non-metal or metalloid to those atoms.", "Electrons between the atoms, as in an electride, count as an atom's unless the density has a maximum there.", "The values leave out spin–orbit coupling."], "caution": "Some of these results are doubtful; see the notes after them.", "structure": {"cell": {"a": 10.32, "b": 6.408, "c": 10.962}, "sites": [["Mg", "2a", 0, 0, 0], ["Mg", "2a", 0, 0, 0.4991], ["Mg", "4c", 0.245, 0, 0.6699], ["Mg", "4c", 0.2535, 0, 0.167], ["Mg", "4d", 0, 0.2487, 0.2505], ["Mg", "4e", 0.5, 0.2494, 0.7514], ["Mg", "8f", 0.2512, 0.2443, 0.9177], ["Al", "2b", 0.5, 0, 0.0042], ["Bi", "2b", 0.5, 0, 0.5035]], "relaxed_in": "r²SCAN", "starting_structure": "a calculated one from the Alexandria database"}, "values": {"mean_charges_e": {"Mg": null, "Al": -2.65, "Bi": -2.22}, "mean_basin_volumes_Å3": {"Mg": 16.4, "Al": 47.8, "Bi": 47.6}, "electrons_outside_the_atoms_per_formula_unit": null}, "ground_state": {"method": "r²SCAN", "program": "our DFT code", "energy_above_hull_meV_per_atom": 60, "magnetic_order": "none"}, "notes_on_the_results": {"notes": ["The density has maxima away from the nuclei, whose 3.73 electrons per formula unit belong to no atom.", "Some are so faint that a small change of the density could remove them. Mg has +0.61 e with them and about +0.35 without, so its charge is not settled.", "The basins leave out 10% of the cell, where the density is under 0.001 electrons per bohr³ or belongs to no atom.", "The remaining notes are on the crystal's structure and ground state.", "Another structure of this formula, one from the Materials Project in space group P-6m2, lies 14 meV per atom below the crystal."]}, "run_times": {"this_property": ["Our DFT code, r²SCAN single point with Bader charges (16 atoms, 576 k-points): 43 s on 16 vCPUs (AMD EPYC)."]}}